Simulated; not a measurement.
{"formula": "Zr", "space_group": "P6_3/mmc", "property": "the elastic constants, and the bulk, shear and Young's moduli", "method": {"name": "small strains, starting from the crystal as relaxed in vdW-DF3-opt2", "program": "VASP 6.6.1", "run_in": "vdW-DF3-opt2", "as_run": ["VASP strained the relaxed crystal, in vdW-DF3-opt2."], "in_general": "The cell is strained slightly along each independent direction, its atoms are relaxed, and the elastic constants are read from the stresses, in the ground state's own method and magnetic order. The moduli are Hill's means for a dense polycrystal at 0 K. They say how a perfect crystal gives at first, and nothing of when it yields or breaks. Our DFT code, VASP or ABINIT gives the forces and stresses, and our own scripts fit the constants to them. Outside our DFT code they also relax the atoms, and they correct VASP's stress for its cutoff."}, "notes": ["VASP strained the relaxed crystal, in vdW-DF3-opt2."], "values": {"bulk_modulus_in_GPa": 98, "shear_modulus_in_GPa": 32, "Young's_modulus_in_GPa": 88}, "structure": {"cell": {"a": 3.201, "c": 5.134}, "sites": [["Zr", "2c", "1/3", "2/3", 0.25]], "relaxed_in": "vdW-DF3-opt2", "starting_structure": "a measured one from the Crystallography Open Database"}, "notes_on_the_results": {"notes": ["Elastic constants in GPa (atoms relaxed under strains of about 2%, x along a and y in the plane of a and b): C₁₁ = 148, C₁₂ = 68.5, C₁₃ = 71.5, C₃₃ = 170, C₄₄ = 22.5.", "A polycrystal, by Hill's mean: bulk modulus 98.5 GPa, shear modulus 32.4 GPa, Young's modulus 87.7 GPa, Poisson's ratio 0.35."]}, "run_times": {"this_calculation": ["The learned potential PET-OMat, finite-difference Hessian to precondition DFT's relaxation, 4 runs (2 atoms): 1 to 12 s each on 4 vCPUs (AMD EPYC), summing to 25 s.", "VASP, vdW-DF3-opt2 relaxation in a fixed cell for the elastic constants, 4 runs (2 atoms, 10,000 k-points): from 65 s (1 step) to 20 min (5 steps) on 16 vCPUs, summing to 36 min.", "Together these used 9.5 vCPU-hours."]}}